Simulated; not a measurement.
{"formula": "AuGaGe", "space_group": "F-43m", "property": "plasma frequency and Fermi velocity", "method": {"name": "r²SCAN", "program": "The DFT code and BoltzTraP2 26.3.1", "known_error": "In our tests on 28 metals, its plasma frequencies missed the measured ones by 13% in the median and were mostly too high, most of all in the magnets Fe and FeSn, at 1.7 and 2.6 times the measured."}, "notes": ["BoltzTraP2 interpolated the bands from 120 irreducible k-points. The sums over the Fermi surface are at 300 K, without spin–orbit coupling. The plasma frequency is Drude's, unscreened. All electrons are taken to have one mean free path λ, which isn't calculated. Correlations that make electrons heavier are left out."], "structure": {"cell": {"a": 6.163}, "sites": [["Au", "4a", 0, 0, 0], ["Ga", "4c", 0.25, 0.25, 0.25], ["Ge", "4d", 0.75, 0.75, 0.75]], "relaxed_in": "r²SCAN", "starting_structure": "a calculated one from the Alexandria database"}, "values": {"plasma_frequency_eV": 6.9, "rms_fermi_velocity_1e5_m_per_s": 11.3, "resistivity_times_mean_free_path_1e-16_ohm_m2": 12.0}, "ground_state": {"method": "r²SCAN", "program": "dft", "energy_above_hull_meV_per_atom": 128, "magnetic_order": "none"}, "notes_on_the_results": {"notes": ["On their own k-mesh, these sums have 0.28 states per eV and atom at the Fermi level."]}, "run_times": {"this_property": ["r²SCAN single point with band energies, 3 runs (3 atoms, 9×9×9 k-mesh): from 6 s (bands at 56 k-points) to 30 s (bands at 320 k-points) on 4 vCPUs (Intel Xeon), summing to 44 s.", "BoltzTraP2, band interpolation and Boltzmann transport, 2 runs (3 atoms, 3 bands): 10 s (56 irreducible k-points) and 10 s (120 irreducible k-points) on 4 vCPUs (AMD EPYC).", "Together these used 4.3 vCPU-minutes."]}}